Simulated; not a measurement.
{"formula": "RbPa2Br11", "space_group": "I4/mcm", "property": "orbital make-up of the electronic states", "method": {"name": "r²SCAN+rVV10, with Löwdin's projections of the states", "program": "our DFT code", "known_error": "In our tests on 61 crystals, our DFT code and VASP agreed within 0.05 eV on a centre and 1 point on a share nine times in ten, but another choice of orbitals often changes a share by 10 to 60% of itself, and typically moves a centre by 0.1 eV, or by 0.3 for an early metal's d and 0.7 for a metal's p."}, "notes": ["Our DFT code projects the states on free atoms' orbitals, made orthogonal by Löwdin's method, and our own script averages over energy, so counts and shares are approximate.", "A shell's centre is the mean energy of the middle 80% of its filled states, over all its element's atoms, and its marks are the means around their 10% and 90% points. Its count includes its share of the bonds, so a formally empty shell has one too.", "Energies are from the valence-band top, and states are counted down to −12 eV, or −17 for Rb 4p, Pa 6d and Br 4p. A shell may have gaps between its marks, so its centre is a mean and needn't be a level. Weight in a distant band can pull a mark far out, and the centre too.", "In reality the 5f states of Pa are much changed by spin–orbit coupling and by correlation, which are left out, so their figures are only a rough guide.", "The shares of the highest filled and the lowest empty state are means over any states that are degenerate with them. Those within 0.3 eV can differ, since a flatter band nearby can outweigh that state.", "The rest of the states lies in shells that aren't named, such as most elements' outer s, or in no orbital, as between the atoms. Most metals' empty p shells aren't projected on, so their neighbours' counts and shares take in part of that weight.", "The d shell of Pa is wide enough to take in part of the neighbours' states, so its weight in the filled states can be too high.", "These states are calculated without spin–orbit coupling, which would split Br 4p and Rb 4p.", "The remaining notes are on the crystal's structure and ground state.", "Few compounds of Pa have been made, so a missing competing phase is likelier than usual.", "Where empty 5f levels set the gap, that in r²SCAN+rVV10 can be far narrower than a hybrid functional's, and we haven't tested it against measurement.", "With spin–orbit coupling a gap in r²SCAN+rVV10 is usually too narrow, so it needn't be nearer the real one than the gap without."], "structure": {"cell": {"a": 12.852, "c": 14.496}, "sites": [["Rb", "4a", 0, 0, 0.25], ["Pa", "8h", 0.1592, 0.6592, 0], ["Br", "4d", 0, 0.5, 0], ["Br", "8h", 0.3033, 0.8033, 0], ["Br", "32m", 0.0523, 0.2382, 0.3687]], "relaxed_in": "r²SCAN+rVV10", "starting_structure": "a calculated one from the Alexandria database"}, "values": {"filled_shells": {"Rb 4p": {"electrons_per_atom": 6.0, "centre_eV": -9.39, "lower_mark_eV": -9.4, "upper_mark_eV": -9.4}, "Pa 6d": {"electrons_per_atom": 2.6, "centre_eV": null, "lower_mark_eV": null, "upper_mark_eV": -1.3}, "Pa 5f": {"electrons_per_atom": 1.6, "centre_eV": -0.96, "lower_mark_eV": -1.6, "upper_mark_eV": -0.4}, "Br 4p": {"electrons_per_atom": 5.2, "centre_eV": -1.24, "lower_mark_eV": -2.5, "upper_mark_eV": -0.2}}, "shares_within_0.3_eV_of_the_valence_band_top_percent": {"Br 4p": 97, "Pa 5f": 3}, "shares_within_0.3_eV_of_the_conduction_band_bottom_percent": {"Pa 5f": 92, "Br 4p": 6, "Pa 6d": 1, "the rest": 1}, "shares_of_the_highest_filled_state_percent": {"Br 4p": 95, "Pa 5f": 5}, "shares_of_the_lowest_empty_state_percent": {"Pa 5f": 100}}, "ground_state": {"method": "r²SCAN+rVV10", "program": "our DFT code", "energy_above_hull_meV_per_atom": 58, "magnetic_order": "none"}, "notes_on_the_results": {"notes": ["Part of Pa 6d lies far down, among the s bands, which pull its lower mark down to −13.6 eV, and can pull its centre too, which comes out at −3.76 eV, so neither is given as a value.", "The highest energy at which Rb 4p holds most of the states is −9.37 eV, and the next band begins 6.00 eV above that.", "The remaining notes are on the crystal's structure and ground state.", "The crystal's relaxation began in space group Ibam with 28 atoms in the primitive cell, and ended within 0.03 Å of the higher symmetry of space group I4/mcm."]}, "run_times": {"this_property": ["Our DFT code, r²SCAN+rVV10 single point with density of states (28 atoms, 3×3×3 k-mesh, 6×6×6 k-mesh for the density of states): 66 s on 16 vCPUs (AMD EPYC)."]}}